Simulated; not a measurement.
{"formula": "Ca8RhZn2", "space_group": "C2/m", "property": "plasma frequency and Fermi velocity", "method": {"name": "r²SCAN", "program": "The DFT code and BoltzTraP2 26.3.1", "known_error": "In our tests on 28 metals, its plasma frequencies missed the measured ones by 13% in the median and were mostly too high, most of all in the magnets Fe and FeSn, at 1.7 and 2.6 times the measured."}, "notes": ["BoltzTraP2 interpolated the bands from 11012 irreducible k-points. The sums over the Fermi surface are at 300 K, without spin–orbit coupling. The plasma frequency is Drude's, unscreened. All electrons are taken to have one mean free path λ, which isn't calculated. Correlations that make electrons heavier are left out."], "structure": {"cell": {"a": 18.513, "b": 5.372, "c": 7.071, "beta": 108.02}, "sites": [["Ca", "4i", 0.0902, 0, 0.4159], ["Ca", "4i", 0.1556, 0, 0.9601], ["Ca", "4i", 0.2919, 0, 0.692], ["Ca", "4i", 0.4707, 0, 0.1991], ["Rh", "2a", 0, 0, 0], ["Zn", "4i", 0.3154, 0, 0.2825]], "relaxed_in": "r²SCAN", "starting_structure": "a calculated one from the Alexandria database"}, "values": {"plasma_frequency_eV": 2.49, "rms_fermi_velocity_1e5_m_per_s": 2.75, "resistivity_times_mean_free_path_1e-16_ohm_m2": 24.5, "lowest_plasma_frequency_eV": 2.33, "highest_plasma_frequency_eV": 2.61, "resistivity_times_mean_free_path_along_best_axis_1e-16_ohm_m2": 22.0, "resistivity_times_mean_free_path_along_worst_axis_1e-16_ohm_m2": 27.5}, "ground_state": {"method": "r²SCAN", "program": "dft", "energy_above_hull_meV_per_atom": 57, "magnetic_order": "none"}, "notes_on_the_results": {"notes": ["The plasma frequency is 2.61 eV along b, 2.51 at 17° from [101] and 2.33 at 21° from c, with a root mean square of 2.49. On their own k-mesh, these sums have 0.95 states per eV and atom at the Fermi level.", "The resistivity times λ is 22.0 × 10⁻¹⁶ Ω m² along b, 24.7 at 15° from the normal to the bc plane and 27.5 at 15° from c, with a harmonic mean of 24.5."]}, "run_times": {"this_property": ["r²SCAN single point with band energies, 17 runs (11 atoms, 144 k-points): from 12 s (bands at 70 k-points) to 75 s (bands at 2,008 k-points) on 16 vCPUs (AMD EPYC), summing to 12 min.", "BoltzTraP2, band interpolation and Boltzmann transport, 4 runs (11 atoms, 7 bands): from 2 s (70 irreducible k-points) to 6 s (1,352 irreducible k-points) on 4 vCPUs (Intel Xeon), summing to 13 s.", "BoltzTraP2, band interpolation and Boltzmann transport, 2 runs (11 atoms, 7 bands): 40 s (4,016 irreducible k-points) and 5.9 min (11,012 irreducible k-points) on 32 vCPUs (AMD EPYC).", "Together these used 6.8 vCPU-hours."]}}